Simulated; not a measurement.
{"formula": "Nb2Fe5SiB2", "space_group": "P4/mbm", "property": "Mössbauer parameters", "of": {"nucleus": "57Fe"}, "method": {"name": "r²SCAN", "program": "dft", "known_error": "In our tests its isomer shifts missed 37 measured ones by 0.07 mm/s on average, and its splittings were typically a quarter off, but far more in FeSi, FeP and FeSe and where d orbitals are nearly degenerate."}, "notes": ["The parameters are for atoms at rest. Velocities are for the γ ray of 14.41 keV. The splitting has the sign of eQVzz, for the excited level's tabulated quadrupole moment Q of +160 mb (Stone, IAEA, INDC(NDS)-0833, 2021). A site's number counts its element's sites in the structure's order.", "The isomer shift is against α-iron, at room temperature, from the density at the nucleus by a straight line that is fitted to the measured shifts of 37 sites.", "Where the asymmetry is near 1, the signs and Vzz's axis say little.", "The remaining notes are on the crystal's structure and ground state.", "r²SCAN puts the magnetic metals Cr, Fe and Co too low in energy beside many of their compounds, so one that has been made can seem unstable, most of all where that element is among its competing phases."], "structure": {"cell": {"a": 8.602, "c": 2.84}, "sites": [["Nb", "4g", 0.1764, 0.6764, 0], ["Fe", "2c", 0, 0.5, 0.5], ["Fe", "8j", 0.0672, 0.2147, 0.5], ["Si", "2a", 0, 0, 0], ["B", "4g", 0.3779, 0.8779, 0]], "relaxed_in": "r²SCAN", "starting_structure": "a calculated one from the Alexandria database"}, "values": {"sites": {"Fe1": {"isomer_shift_mm_per_s": -0.18, "quadrupole_splitting_mm_per_s": 0.98, "Vzz_1e21_V_per_m2": 5.9, "asymmetry": 0.05, "Vzz_axis": "along c"}, "Fe2": {"isomer_shift_mm_per_s": 0.02, "quadrupole_splitting_mm_per_s": 0.51, "Vzz_1e21_V_per_m2": 2.75, "asymmetry": 0.88, "Vzz_axis": "along c"}}, "mean_isomer_shift_mm_per_s": -0.02}, "ground_state": {"method": "r²SCAN", "program": "dft", "energy_above_hull_meV_per_atom": 133, "magnetic_order": "none"}, "notes_on_the_results": {"notes": ["By Löwdin's projections, Fe1's d orbitals hold 6.91 electrons, and dxy + dx²−y² − (dxz + dyz)/2 − dz² is +0.14, with z along the axis of Vzz; Fe2's d orbitals hold 6.99 electrons, and dxy + dx²−y² − (dxz + dyz)/2 − dz² is +0.07, with z along the axis of Vzz. These counts move charge from anions to cations, so they compare only between sites with like neighbours, and to about 0.03 electron. A positive imbalance makes Vzz more positive, but uneven p orbitals, which aren't counted, often outweigh it."]}, "run_times": {"this_property": ["r²SCAN single point with electric field gradients (20 atoms, 936 k-points): 20 s on 16 vCPUs (AMD EPYC).", "r²SCAN single point with electric field gradients (20 atoms, 384 k-points): 33 s on 4 vCPUs (AMD EPYC).", "r²SCAN single point (20 atoms, 384 k-points): 48 s on 4 vCPUs (AMD EPYC).", "Together these used 11 vCPU-minutes."]}}